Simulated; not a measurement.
{"formula": "ZnGa4As4S", "space_group": "R3m", "property": "point defect", "of": {"defect": "O on As's site", "site": ["As", "3a", 0, 0, 0.9505]}, "method": {"name": "HSE06 supercell at one k-point, with the atoms held where r²SCAN left them after a search in PBEsol, and corrected for its size", "program": "VASP 6.6.1, with our DFT code for the band gap and the permittivities, and pydefect 0.10.1 for the correction"}, "notes": ["Only the nearest neighbours are listed, so longer bonds may be left out."], "caution": "Some of these results are doubtful; see the notes after them.", "structure": {"cell": {"a": 3.977, "c": 48.6}, "sites": [["Zn", "3a", 0, 0, 0], ["Ga", "3a", 0, 0, 0.1994], ["Ga", "3a", 0, 0, 0.3978], ["Ga", "3a", 0, 0, 0.6003], ["Ga", "3a", 0, 0, 0.7985], ["As", "3a", 0, 0, 0.1486], ["As", "3a", 0, 0, 0.5496], ["As", "3a", 0, 0, 0.7477], ["As", "3a", 0, 0, 0.9505], ["S", "3a", 0, 0, 0.3501]], "relaxed_in": "r²SCAN", "starting_structure": "a calculated one, made by putting other elements into a structure from the Materials Project or the Crystallography Open Database and relaxing it with the learned potential PET-OMat"}, "values": {"host_band_gap_eV": 1.42, "stable_charges": [1, 0, -1], "transition_levels": [{"charges": "+1/0", "above_valence_band_eV": 1.32, "below_conduction_band_eV": 0.11}, {"charges": "0/-1", "above_valence_band_eV": 1.35, "below_conduction_band_eV": 0.07}]}, "ground_state": {"method": "r²SCAN", "program": "our DFT code", "energy_above_hull_meV_per_atom": 22, "magnetic_order": "none"}, "notes_on_the_results": {"notes": ["Charges from +1 to −1 were calculated, in a supercell of 70 atoms whose images lie 10.5 Å apart. There, at one mean-value k-point, away from Γ, VASP relaxed 14 defect structures with PBEsol, and then, with r²SCAN, the best at each charge that the defect held. A relaxation stops, often at its first step in the second functional, once it is predicted to gain under 4 meV more in the first or 8 meV in the second, and that gain is counted. One that runs out of steps may have up to 50 meV left. The size correction (after Kumagai and Oba) uses a static permittivity of 12.3 to 12.8 by axis. Of three sites it is on the one that is lowest at a charge of +1, by 0.21 and 0.27 eV in PBEsol. Its other charges were started only there, and on another site its levels may differ. Of the four sites that As has, only three were calculated.", "VASP then ran HSE06 on three of the defect's structures and on the perfect cell, with the atoms held. Those are the states that were stable in r²SCAN or might become so, and the hybrid hasn't tested any other charge. The valence-band top is the perfect cell's highest level, moved by r²SCAN's step from its k-point to the true top, and the gap of 1.4 eV is HSE06's by our DFT code.", "As the Fermi level rises through the gap, the defect's charge goes from +1 to 0, then −1. (+1/0) lies 1.32 eV above the valence-band top and 0.11 eV below the conduction-band bottom. (0/−1) lies 1.35 eV above the valence-band top and 0.07 eV below the conduction-band bottom.", "Counting from the valence-band top, the study from r²SCAN's energies, in the same gap, has (+1/0) at 1.10 eV; (0/−1) at 1.20 eV.", "At a charge of +1, it has 3 Ga at 2.02 Å, where As had 1 Zn at 2.41 Å and 3 Ga at 2.44 Å (of which 1 Zn is now 3.35 Å away), and lies 0.5 Å off the site. At a charge of 0, with one unpaired electron and 45% of the atoms' spin on four Ga and one Zn, it has 3 Ga at 2.12 to 2.15 Å and 1 Zn at 2.13 Å, where As had 1 Zn at 2.41 Å and 3 Ga at 2.44 Å. At a charge of −1, it has 3 Ga at 1.98 to 2.56 Å and 1 Zn at 2.01 Å, where As had 1 Zn at 2.41 Å and 3 Ga at 2.44 Å, and lies 0.5 Å off the site.", "The charge 0 is stable by only 0.02 eV, which is within this method's error, so it may not be stable at all. The level (0/−1) lies so near the conduction-band bottom that the charge −1 may not be stable.", "The remaining notes are on the crystal's structure and ground state.", "At its size, the gap in r²SCAN is typically 20 to 40% too narrow, by our tests, and can be under half the real one."], "on_the_method": {"known_error": "Twenty donors' levels were 0.13 eV from measured ones on average, but the eight deeper than 0.1 eV were 0.3 off and the worst 1.2."}}, "run_times": {"this_property": ["Our DFT code, r²SCAN single point (10 atoms, 49 k-points): 7 s on 4 vCPUs (Intel Xeon 6975P-C).", "Our DFT code, HSE06 single point with band energies (10 atoms, 100 k-points, bands at 2 k-points): 1.9 min on 16 vCPUs (AMD EPYC).", "Our DFT code, r²SCAN single point with band energies (10 atoms, 100 k-points, bands at 4 k-points): 11 s on 4 vCPUs (AMD EPYC).", "Our DFT code, r²SCAN DFPT Γ-point phonons, permittivity and Born charges with their ground state (10 atoms, 121 k-points, 484-point k-mesh for the density and further k-points of its own for the field's response): 3.0 min on 16 vCPUs (AMD EPYC).", "pydefect, finite-size charge corrections, 21 runs: 2 to 4 s each on 4 vCPUs, summing to 48 s.", "Its runs, timed or not, include those on the perfect crystal, and the semilocal search for the defect's structures."]}}